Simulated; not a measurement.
{"formula": "TiNbPd", "space_group": "P4/nmm", "property": "optical response and colour of a metal", "method": {"name": "r²SCAN", "program": "dft", "known_error": "In our tests on 21 metals, its reflectance near 633 nm missed the measured one by 4 percentage points in the median, but by 19 to 28 in copper, TiN and AuAl₂, and in an earlier test by 38 in VN."}, "notes": ["The spectrum is that of independent particles, without local fields or spin–orbit coupling. The free electrons' damping isn't calculated, but taken as 0.1 eV. The transitions between bands are smeared by 0.1 eV, and their lifetimes, which would smooth peaks and dips, are left out.", "A reflectance is a flat surface's at normal incidence, and the colour is that of its mirror reflection in daylight. They and ε are means over polarisations. The film is free-standing and has that mean ε, and the sunlight is AM1.5G. The sphere is far smaller than the wavelength, and a value for a range is a mean over photon energy. The dip is the lowest clear local minimum from 390 to 750 nm, and its place is only rough.", "The lowest plasmon is taken as the first energy at which ε₁ rises through zero with an ε₂ under 2, or under 5 if that zero is sharp. The strongest peak of energy loss can lie far higher. Over 8 eV ε₁ often grazes zero, so the plasmon can be many eV wide, and another zero could have counted. Its energy hasn't been tested against measurement."], "values": {"unscreened_plasma_energy_of_free_electrons_eV": 4.12, "least_unscreened_plasma_energy_over_polarisations_eV": 3.29, "polarisation_of_plasmon_and_onset": "across c", "lowest_plasmon_eV": 11.49, "interband_onset_eV": null, "reflectance_percent": {"450 nm": 55, "550 nm": 60, "633 nm": 60, "650 nm": 61}, "permittivity_at_633_nm": {"ε1": -2.5, "ε2": 27}, "dip_in_reflectance": {"wavelength_nm": 440, "reflectance_percent": 53}, "interband_ε2": {"0.5 eV": 102, "0.75 eV": 68, "1 eV": 44, "1.25 eV": 31, "1.5 eV": 37, "2 eV": 27, "3 eV": 19, "5 eV": 12}, "plasmonic_quality_−ε1/ε2_at_633_nm": 0.09, "colour_CIELAB": {"L*": 82, "a*": -2, "b*": 4, "C*": 4}, "sunlight_absorbed_by_an_opaque_piece_percent": 36, "daylight_through_a_10_nm_film_percent": 17, "width_of_hyperbolic_range_eV": 0.0, "absorption_of_a_small_sphere_in_water_um2_per_um3": {"400 to 700 nm": 12, "700 to 1350 nm": 3.8}, "mean_interband_ε2_from_800_to_2500_nm": 52}, "structure": {"origin_choice": 2, "cell": {"a": 3.289, "c": 9.105}, "sites": [["Ti", "2c", 0.25, 0.25, 0.2317], ["Nb", "2c", 0.25, 0.25, 0.5801], ["Pd", "2c", 0.25, 0.25, 0.9104]], "relaxed_in": "r²SCAN", "starting_structure": "a calculated one from the Alexandria database"}, "ground_state": {"method": "r²SCAN", "program": "dft", "energy_above_hull_meV_per_atom": 16, "magnetic_order": "none"}, "notes_on_the_results": {"notes": ["The free electrons' plasma energy is 4.12 eV (4.5 across c and 3.3 along c). The plasmon is given for light polarised across c, where the crystal conducts best. With the transitions between bands, the lowest plasmon lies at 11.49 eV, where that polarisation's ε₁ rises through zero and ε₂, with the free electrons' part, is 1.5.", "For light polarised across c, the ε₂ of the transitions between bands is already over 1 at 0.3 eV, the lowest energy that is looked at, so no onset is given. A clear window, in which it stays under 1 just above the plasmon, is looked for only where the plasmon lies under 5 eV.", "The absorption of a small sphere of it in water has no strong, clear peak between 0.5 and 5 eV, but rises to 41 μm² per μm³ by 5 eV. The sphere's plasmon needs ε₁ near −3.5 and a small ε₂.", "From 1.10 eV to 1.93 eV, ε₁ is negative for one polarisation and positive for another, and that is the widest of several such stretches. But to count as hyperbolic it has to be larger in size than ε₂ in both, and no such range is 0.05 eV wide. Within that stretch it comes nearest at 1.20 eV, where ε is −14 + 35i across c and 11 + 25i along c."]}, "run_times": {"this_property": ["r²SCAN single point with independent-particle optics (6 atoms, 588 k-points, 147-point k-mesh for the optics, 105 bands, k·p interpolation between the k-points): 43 s on 4 vCPUs (AMD EPYC)."]}}